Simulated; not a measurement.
{"formula": "BiFeSc2O6", "space_group": "R3", "property": "Bader charges", "method": {"name": "r²SCAN+U (U = 2.5 eV on Fe), with Bader's analysis of the density", "program": "our DFT code", "known_error": "In our tests on over 100 crystals, our DFT code's and VASP's mean charges of an element differed by 0.01 e in the median, and by about 0.3 e at most, in perchlorates, where our DFT code's match a calculation with all the electrons."}, "notes": ["A Bader charge is not an oxidation state: in a salt it's usually smaller, and in an alloy it also counts how the atoms share the space.", "Our own script averages the atoms' charges, and gives any maximum of the density on a bond between two like atoms of a non-metal or metalloid to those atoms.", "The values leave out spin–orbit coupling.", "The remaining notes are on the crystal's structure and ground state.", "In our tests on oxides, the gap in r²SCAN with a U missed measured ones by 0.5 eV on average, and was about as often too wide as too narrow.", "With spin–orbit coupling a gap in r²SCAN+U is usually too narrow, so it needn't be nearer the real one than the gap without.", "r²SCAN+U can choose the wrong magnetic order, or give one to a crystal that really has none."], "structure": {"cell": {"a": 5.441, "c": 14.406}, "sites": [["Bi", "3a", 0, 0, 0], ["Fe", "3a", 0, 0, 0.4822], ["Sc", "3a", 0, 0, 0.2728], ["Sc", "3a", 0, 0, 0.7813], ["O", "9b", 0.017, 0.6686, 0.5416], ["O", "9b", 0.0312, 0.4156, 0.0475]], "relaxed_in": "r²SCAN+U (U = 2.5 eV on Fe)", "starting_structure": "a calculated one from the Alexandria database"}, "values": {"mean_charges_e": {"Bi": 1.9, "Fe": 1.91, "Sc": 2.1, "O": -1.33}, "mean_basin_volumes_Å3": {"Bi": 17.4, "Fe": 8.3, "Sc": 8.4, "O": 13.4}}, "ground_state": {"method": "r²SCAN+U", "program": "our DFT code", "energy_above_hull_meV_per_atom": 98, "magnetic_order": "antiferromagnetic"}, "run_times": {"this_property": ["Our DFT code, r²SCAN+U single point with Bader charges (20 atoms, 200 k-points, spin-polarised): 77 s on 16 vCPUs (AMD EPYC)."]}}